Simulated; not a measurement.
{"formula": "V3Al", "space_group": "Fm-3m", "property": "orbital make-up of the electronic states", "method": {"name": "r²SCAN, with Löwdin's projections of the states", "program": "our DFT code", "known_error": "In our tests on 61 crystals, our DFT code and VASP agreed within 0.05 eV on a centre and 1 point on a share nine times in ten, but another choice of orbitals often changes a share by 10 to 60% of itself, and typically moves a centre by 0.1 eV, or by 0.3 for an early metal's d and 0.7 for a metal's p."}, "notes": ["Our DFT code projects the states on free atoms' orbitals, made orthogonal by Löwdin's method, and our own script averages over energy, so counts and shares are approximate.", "A shell's centre is the mean energy of the middle 80% of its filled states, over all its element's atoms, and its marks are the means around their 10% and 90% points. Its count includes its share of the bonds, so a formally empty shell has one too.", "Energies are from the valence-band top, and states are counted down to −17 eV. A shell may have gaps between its marks, so its centre is a mean and needn't be a level. Weight in a distant band can pull a mark far out, and the centre too.", "The shares of the highest filled and the lowest empty state are means over any states that are degenerate with them. Those within 0.3 eV can differ, since a flatter band nearby can outweigh that state.", "The rest of the states lies in shells that aren't named, such as most elements' outer s, or in no orbital, as between the atoms. Most metals' empty p shells aren't projected on, so their neighbours' counts and shares take in part of that weight.", "The remaining notes are on the crystal's structure and ground state.", "In an intermetallic compound, boride, carbide or silicide of a transition metal, the gap in r²SCAN can be too wide as well as too narrow.", "r²SCAN can choose the wrong magnetic order, or give one to a crystal that really has none."], "structure": {"cell": {"a": 6.103}, "sites": [["V", "4a", 0, 0, 0], ["V", "8c", 0.25, 0.25, 0.25], ["Al", "4b", 0.5, 0.5, 0.5]], "relaxed_in": "r²SCAN", "starting_structure": "a calculated one from the Alexandria database"}, "values": {"filled_shells": {"V 3d": {"electrons_per_atom": 3.9, "centre_eV": -1.37, "lower_mark_eV": -3.1, "upper_mark_eV": -0.4}, "Al 3p": {"electrons_per_atom": 2.7, "centre_eV": -2.44, "lower_mark_eV": -4.4, "upper_mark_eV": -0.5}}, "shares_within_0.3_eV_of_the_valence_band_top_percent": {"V 3d": 83, "Al 3p": 9, "the rest": 8}, "shares_within_0.3_eV_of_the_conduction_band_bottom_percent": {"V 3d": 88, "Al 3p": 3, "the rest": 9}, "shares_of_the_highest_filled_state_percent": {"V 3d": 84, "Al 3p": 8, "the rest": 8}, "shares_of_the_lowest_empty_state_percent": {"V 3d": 87, "Al 3p": 4, "the rest": 9}}, "ground_state": {"method": "r²SCAN", "program": "our DFT code", "energy_above_hull_meV_per_atom": 0, "magnetic_order": "antiferromagnetic"}, "run_times": {"this_property": ["Our DFT code, r²SCAN single point with density of states (4 atoms, 8×8×8 k-mesh, 16×16×16 k-mesh for the density of states, spin-polarised): 34 s on 4 vCPUs (Intel Xeon)."]}}